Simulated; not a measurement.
{"formula": "Hg2CdSe2S", "space_group": "Cmc2_1", "property": "lattice thermal conductivity", "of": {"temperature_K": 600}, "method": {"name": "the phonons' Boltzmann equation with three-phonon, four-phonon and isotope scattering but none by electrons, and wave-like tunnelling between branches, on forces from r²SCAN+rVV10", "program": "The DFT code, phono3py 4.13 and FourPhonon 1.3, with our own scripts for the force constants", "known_error": "In our tests near 300 K, some in PBEsol, crystals that were too anharmonic for this method or had imaginary modes came out at 0.3 to 4 times the measured value."}, "notes": ["Hg and Cd are ordered here on sites with like surroundings, over which a real sample may mix them at random. The conductivity is the ordered model's. Scattering by disorder is left out, so the disordered alloy's may be several times lower, above all where it mixes unlike masses.", "The supercells' electrons are smeared by 0.2 eV, which weakens any anomaly that comes from the Fermi surface.", "Wavevectors q are in the reciprocal axes of the conventional cell.", "The values leave out spin–orbit coupling."], "caution": "Some of these results are doubtful; see the notes after them.", "structure": {"cell": {"a": 12.823, "b": 7.397, "c": 6.99}, "sites": [["Hg", "8b", 0.1622, 0.1732, 0], ["Cd", "4a", 0, 0.3433, 0.4815], ["Se", "8b", 0.1637, 0.1685, 0.618], ["S", "4a", 0, 0.3398, 0.1191]], "relaxed_in": "r²SCAN+rVV10", "starting_structure": "a calculated one from the Alexandria database"}, "values": {"conductivity_W_per_m_K": null}, "ground_state": {"method": "r²SCAN+rVV10", "program": "dft", "energy_above_hull_meV_per_atom": 39, "magnetic_order": "none"}, "notes_on_the_results": {"notes": ["The conductivity isn't settled, since in displacements as large as thermal motion's at 600 K the cubic forces are 37.5% of the harmonic ones, and we trust force constants of the lattice at rest only up to 30%. The fitted force constants give no imaginary phonon.", "Its phonons' widths are on average 27.1% of their frequencies, counting none as over 100%, where we trust this perturbation theory only up to 8%. Without four-phonon scattering, whose calculated rates are unsure once they are so high, the mean width would be 7.1%. The solution itself came to 0.27 W/(m K), as a mean over directions. That and the figures below may be far off, and count as no values. In our tests, crystals that were too anharmonic mostly came out at 0.4 to 0.9 times their measured conductivities, but CuI at 4 times. The force constants were fitted to the forces in 118 randomly displaced supercells, without the long-range forces of Born charges, which need a gap.", "By direction, the solution came to 0.26 W/(m K) along a, 0.26 along b and 0.29 along c.", "In r²SCAN+rVV10 the crystal has no gap, or one of under 0.1 eV. Heat that electrons carry, which is most of a good metal's, is left out, and so is their scattering of phonons. In our test, InAs, InSb and black phosphorus, whose calculated gaps are under 0.1 eV, came within 13% of their measured conductivities. Cu, TiC and θ-TaN came within 15% of the lattice's part in published calculations that have that scattering, but W was 4 times as high. Al was about 2 to 3.5 times as high as published even without it. TiN, HfN, TaC and NbC, which were checked for their high values, were 4 to 9 times as high as published lattice parts.", "The heat capacity is 1.48 MJ/(m³ K). In displacements as large as classical thermal motion's, the cubic forces are 37% of the harmonic ones. The strongest bonds set that figure, which says little of a loosely held atom. Over all the modes, most of which carry little heat, the phonons' widths are on average 27.1% of their frequencies, and would be 7.1% without four-phonon scattering. Four-phonon collisions make 56% of the scattering of those that carry the heat.", "Half of the heat is carried by phonons below 46 cm⁻¹, and nine tenths below 88, in a spectrum that reaches 279 and whose widest gap runs from 187 to 245. Half is carried by free paths of over 1.5 nm, in modes that hold 1.3% of the heat capacity. Half is carried by phonons that are faster than 1.2 km/s, and half by those that live longer than 0.85 ps. These medians follow whichever modes still carry the heat, so more scattering can raise them.", "By frequency, in steps of 10 cm⁻¹ from zero, the shares of the heat are 20, 16, 6, 5, 4, 7, 11, 11, 11 and 3%, with 5% above 100. By branch, counted from the lowest at each wavevector, the first 6 carry 17, 18, 1, 2, 3 and 1%, and the other 30 together 59%.", "These are the 8 modes with the largest shares of the heat on this mesh of 810 wavevectors, each with its number of equivalent wavevectors, its frequency, speed and lifetime, and their joint share: branch 2 at q = (1/5, 0, 0), ×2, 7 cm⁻¹, 1.3 km/s, 32 ps, 3.2%; branch 1 at q = (0, 0, 1/9), ×2, 6 cm⁻¹, 1.1 km/s, 42 ps, 3.1%; branch 1 at q = (1/5, 0, 1/9), ×4, 9 cm⁻¹, 1.2 km/s, 18 ps, 2.6%; branch 2 at q = (0, 1/9, 0), ×2, 6 cm⁻¹, 1.2 km/s, 27 ps, 2.2%; branch 2 at q = (1/5, 1/9, 0), ×4, 9 cm⁻¹, 1.2 km/s, 15 ps, 1.9%; branch 2 at q = (1/5, 1/9, 1/9), ×8, 13 cm⁻¹, 1.4 km/s, 4.9 ps, 1.7%; branch 2 at q = (0, 0, 1/9), ×2, 6 cm⁻¹, 1.1 km/s, 21 ps, 1.6%; branch 2 at q = (0, 1/9, 1/9), ×4, 11 cm⁻¹, 1.4 km/s, 7.2 ps, 1.4%. The modes nearest Γ also stand for the longer waves that the mesh misses, so their shares, and those of the lowest frequencies, depend on the mesh. The four-phonon rates are sampled at random, so the lifetime and share of a mode that is scattered mostly that way can be far off.", "It would be 94% higher without four-phonon scattering, the same with one isotope of each element, and the same by relaxation times, which treat every collision as resisting the flow. Tunnelling between modes gives 63% of it, or 0.17 W/(m K), which is left out of the shares of the heat above. Our own correction for the longest sound waves, which phono3py's mesh samples poorly, gives 4% of the conductivity. In grains of 100 nm, whose walls scatter every phonon, it is 0.26 W/(m K), or 96% as much. Of the heat in those grains, tunnelling aside, half is carried below 53 cm⁻¹ and nine tenths below 88, and the lowest three branches carry 31%. With the bulk crystal's tunnelling, the conductivity within such a grain is 0.25 W/(m K) along a, 0.26 along b and 0.28 along c. Tunnelling isn't calculated again for the mean values without four-phonon scattering, with one isotope of each element and in grains, but is held at 0.17 W/(m K).", "By the fitted force constants, the lowest optical mode at Γ is 17 cm⁻¹, moving the atoms mostly along b, with 80% of its kinetic energy on Hg and 16% on Se; and the lowest mode of the waves that double the cell, at q = (0, 0, 1/2), is 11 cm⁻¹, with 83% of its kinetic energy on Hg and 14% on Se. Under 40 cm⁻¹ the fit can be off by tens of cm⁻¹, and can hide a weak instability.", "At 600 K its phonons are strongly damped. Heat then also shifts their frequencies, which is left out, and can change the value by a third or more.", "A separate calculation of its harmonic spectrum, by frozen waves, found no imaginary mode at its own wavevectors.", "The remaining notes are on the crystal's structure and ground state.", "In r²SCAN+rVV10, a gap as narrow as this crystal's is often half the real one, or less."]}, "run_times": {"this_property": ["Drawing of randomly displaced supercells: 1 s on 4 vCPUs (AMD EPYC).", "r²SCAN+rVV10 single point, 122 runs: from 25 s (36 atoms, 16 k-points) to 1.8 min (60 atoms, 36 k-points) on 16 vCPUs (AMD EPYC), summing to 1.8 h.", "phono3py and FourPhonon, phonon Boltzmann transport with three-phonon scattering and randomly sampled four-phonon processes, after a fit of force constants to given forces (12 atoms, 810 three-phonon q-points): 3.8 min on 16 vCPUs (Intel Xeon).", "Together these used 31 vCPU-hours."]}}